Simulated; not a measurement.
{"material": "amorphous SiO₂/largely crystalline HfO₂ with an oxide layer of Zr", "family": "dipole layers between amorphous silica and largely crystalline hafnia", "design": {"dopant": "Zr", "codopant": null, "share": 50}, "added_cations_1e14_per_cm2": {"Zr": 7.26}, "method": "Learned potentials made this structure. NEP89 quenched the two films, and PET-MAD relaxed them, and then, with every mass set to 25 u, melted the middle of the stack at 5000 K, held it at 3200 K for 4.5 ps, cooled it to 1400 K in 9 ps and then to 100 K, and relaxed it. r²SCAN at 500 eV (PAW, Γ point, dipole correction) then relaxed it for up to 12 steps, towards 0.12 eV/Å. Atoms tagged 0 stayed where the potentials put them, and those tagged 2 moved as one body. The undoped stacks' and crystalline oxides' values were calculated beforehand in the DFT code, with the same PAW files. A threshold shift is the vacuum step of a blank, which is the same stack with a layer of HfO₂, less this stack's.", "check_against_measurements": "This method missed its check: for six elements, differences between mean shifts were 0.32 V off, where 0.25 was allowed and predicting no change gives 0.44. That supports a large change's direction, and not its size. The other quantities are unchecked. No measured shift was compared for Zr.", "limits": "There is no silicon channel, gate metal or fixed charge, and the layer was put at the interface by hand. The potentials have no explicit long-range electrostatics. PET-MAD's energies favour large dipoles more than r²SCAN's do, so it probably exaggerates differences between layers. The slab's free faces can set its gap. The melt's height is fixed by an assumed volume for each oxide, which the added thickness mostly repeats.", "note": "This is one small glass. Its step scatters from glass to glass by 0.6 to 1.2 V, depending on the layer, so only the mean of many is a prediction. A state's shares are as the DFT code divides it among the atoms, and another division would give other shares.", "zero_of_the_shifts": "The blank only adds HfO₂ to HfO₂, which should shift nothing, yet its vacuum step lies 0.26 ± 0.05 V from that of the stack with no layer, for an unknown cause. So the zero of these shifts is unsure by about that much, and those from the blank were mostly more negative than the measured ones. This layer's mean shift is negative from the blank and positive from the stack with no layer, so the calculation doesn't show which way it moves a threshold.", "threshold_shift_of_all_cells_V": {"mean": -0.075, "standard_error": 0.065, "cells": 125, "mean_from_the_stack_with_no_layer": 0.199}, "r2SCAN": {"vacuum_step_hafnia_less_silica_eV": -2.362, "slab_gap_eV": 3.801, "highest_filled_state_shares": {"O": 0.95, "Si": 0.02, "Hf": 0.01, "Zr": 0.02}, "lowest_empty_state_shares": {"O": 0.39, "Si": 0.0, "Hf": 0.6, "Zr": 0.0}, "threshold_shift_V": 0.869, "largest_force_left_eV_per_angstrom": 0.078, "dopants": {"Zr": {"effective_coordination_number": 4.66, "oxygen_bond_angstrom": 2.039, "share_of_its_oxygens_on_Si": 0.33, "share_of_its_oxygens_on_Hf": 0.6}}, "Si_O_Si_bridges": 42, "oxygens_on_one_Si": 12, "O_O_bonds": 0}, "HSE06_on_that_structure": {"vacuum_step_hafnia_less_silica_eV": -2.554, "slab_gap_eV": 4.824}, "structure_from_the_learned_potentials": {"cell_angstrom": [10.5, 10.5, 29.0], "elements": "O Si Si O O Si Si O O Si O O Si O O O O O Si O O O O O O O O O Si O O Si O O O Si Si O O O Si O O O Si O O Si O O Si Si Si O Si O O O O Si O O Si Si Si O Si Si O O O O Hf Hf O Hf Hf O O O Hf Hf O O O O O O O O O O Hf O O O Hf Hf Hf O O O O O O Hf O Hf O O O O O O O O O Hf Hf Hf O O O Hf O O O Hf O O Hf Hf Hf O O Hf O O Hf O O Hf O Hf Zr O O O O Zr O O Zr O O Zr O Zr O O O O Zr Zr O O Zr O", "tags": "100010111110100100110000101010101110111100001000010111000110101000100110121112112212122212122221121221112221121211222221211111121211212222111122111111111111111111111111", "positions_angstrom": [[10.135, 10.489, 9.99], [2.773, 7.508, 5.996], [5.548, 6.995, 6.8], [3.584, 1.217, 7.741], [2.963, 5.047, 12.544], [3.217, 6.475, 8.506], [0.168, 5.013, 10.444], [6.657, 9.67, 16.857], [4.999, 10.059, 9.573], [2.602, 10.117, 11.679], [8.412, 2.538, 8.97], [2.497, 7.604, 7.595], [7.976, 0.106, 17.088], [8.548, 8.969, 5.838], [0.393, 4.509, 6.574], [8.646, 1.933, 11.422], [6.854, 7.806, 7.312], [10.115, 5.268, 8.938], [3.977, 0.804, 9.269], [9.401, 7.903, 11.518], [9.142, 8.653, 8.408], [6.147, 5.694, 6.038], [2.276, 0.732, 5.608], [8.913, 0.657, 7.375], [1.58, 4.185, 10.479], [10.33, 0.14, 5.231], [0.275, 1.723, 14.634], [8.212, 4.478, 7.282], [8.822, 0.388, 10.918], [4.796, 1.503, 5.458], [9.345, 4.283, 11.031], [2.027, 4.667, 6.528], [2.958, 6.5, 10.109], [6.436, 8.629, 11.49], [4.836, 2.106, 9.731], [0.05, 9.358, 8.829], [5.396, 3.598, 9.523], [2.814, 0.781, 12.777], [3.867, 9.094, 11.687], [1.302, 9.096, 11.981], [6.69, 4.342, 6.739], [7.545, 0.778, 5.115], [4.416, 7.71, 5.844], [2.776, 3.269, 6.118], [5.29, 9.712, 11.176], [5.593, 3.934, 7.881], [2.401, 5.958, 5.56], [9.656, 5.201, 7.39], [9.346, 6.672, 6.779], [2.109, 7.442, 16.408], [8.824, 0.057, 5.843], [2.915, 5.054, 10.916], [0.477, 7.906, 11.178], [0.851, 8.227, 9.631], [1.202, 10.078, 5.936], [2.55, 5.073, 8.016], [4.798, 6.534, 8.16], [0.677, 6.286, 11.344], [4.291, 4.45, 10.321], [6.364, 1.635, 5.872], [6.777, 3.807, 10.383], [6.475, 1.238, 7.454], [8.279, 3.194, 10.466], [3.366, 1.736, 6.225], [7.773, 1.135, 8.437], [0.888, 9.844, 7.526], [2.906, 4.703, 14.138], [8.456, 7.984, 7.104], [6.737, 3.186, 5.627], [5.093, 7.22, 18.457], [7.623, 0.217, 9.775], [1.851, 8.677, 5.342], [4.413, 8.774, 19.583], [4.556, 2.172, 23.46], [8.8, 10.182, 12.394], [8.296, 2.476, 19.951], [1.052, 7.44, 19.961], [2.805, 1.023, 23.884], [0.858, 5.857, 18.782], [1.111, 8.956, 18.72], [2.803, 10.089, 22.356], [6.308, 10.088, 22.354], [9.662, 4.49, 20.277], [4.556, 3.425, 21.878], [3.688, 9.222, 17.74], [6.308, 8.715, 23.824], [9.806, 8.714, 23.836], [8.067, 8.677, 21.873], [5.544, 0.579, 12.036], [2.804, 6.276, 23.885], [4.939, 1.253, 17.989], [4.556, 0.7, 22.069], [9.803, 4.834, 22.36], [8.055, 5.952, 22.065], [6.307, 1.023, 23.883], [9.642, 6.447, 16.443], [8.1, 5.712, 19.646], [4.555, 7.422, 23.456], [1.048, 3.788, 19.439], [1.048, 8.676, 21.873], [8.058, 3.427, 21.876], [9.49, 7.272, 20.224], [6.266, 5.413, 20.3], [2.353, 2.173, 19.588], [1.055, 0.703, 22.067], [2.802, 4.836, 22.363], [4.554, 5.95, 22.07], [4.274, 7.097, 16.495], [6.395, 1.912, 20.298], [6.307, 3.464, 23.831], [6.308, 6.647, 16.008], [8.058, 0.703, 22.064], [8.328, 8.673, 14.603], [6.336, 9.477, 20.109], [1.054, 3.425, 21.88], [2.801, 8.715, 23.824], [6.305, 6.274, 23.883], [8.058, 2.17, 23.458], [6.305, 4.836, 22.36], [1.735, 9.46, 16.717], [4.557, 8.675, 21.873], [7.754, 3.903, 18.65], [3.086, 7.3, 20.083], [8.274, 8.848, 19.661], [2.659, 0.414, 10.189], [3.037, 10.291, 20.225], [10.258, 2.094, 19.667], [8.057, 7.422, 23.456], [1.069, 3.67, 17.358], [9.801, 3.462, 23.834], [1.024, 5.773, 16.693], [6.287, 2.837, 17.58], [1.052, 7.423, 23.457], [4.428, 8.677, 15.287], [9.802, 6.271, 23.885], [9.806, 10.084, 22.358], [9.805, 1.019, 23.885], [1.053, 5.951, 22.069], [4.257, 5.544, 19.304], [2.805, 0.531, 15.862], [1.508, 5.001, 14.899], [1.062, 0.502, 19.465], [2.805, 3.465, 23.836], [1.055, 2.169, 23.462], [7.856, 8.018, 12.7], [3.085, 3.097, 14.511], [5.42, 1.248, 14.989], [5.466, 3.599, 13.202], [4.118, 5.632, 14.816], [4.783, 10.355, 16.218], [7.311, 6.231, 13.399], [7.718, 7.239, 18.457], [4.584, 1.787, 13.31], [7.772, 1.368, 18.116], [6.517, 3.822, 15.967], [8.026, 7.617, 16.353], [3.385, 5.506, 17.535], [6.094, 5.016, 14.403], [0.984, 0.77, 17.528], [8.908, 9.439, 17.751], [4.901, 3.637, 18.826], [8.477, 0.738, 15.716], [9.658, 0.037, 14.311], [1.625, 2.218, 15.858], [9.756, 10.119, 20.279], [0.414, 9.425, 15.262], [4.433, 1.893, 19.87], [2.703, 4.688, 20.296]]}, "structure_after_r2SCAN": {"cell_angstrom": [10.5, 10.5, 29.0], "elements": "O Si Si O O Si Si O O Si O O Si O O O O O Si O O O O O O O O O Si O O Si O O O Si Si O O O Si O O O Si O O Si O O Si Si Si O Si O O O O Si O O Si Si Si O Si Si O O O O Hf Hf O Hf Hf O O O Hf Hf O O O O O O O O O O Hf O O O Hf Hf Hf O O O O O O Hf O Hf O O O O O O O O O Hf Hf Hf O O O Hf O O O Hf O O Hf Hf Hf O O Hf O O Hf O O Hf O Hf Zr O O O O Zr O O Zr O O Zr O Zr O O O O Zr Zr O O Zr O", "tags": "100010111110100100110000101010101110111100001000010111000110101000100110121112112212122212122221121221112221121211222221211111121211212222111122111111111111111111111111", "positions_angstrom": [[10.124, 10.495, 9.966], [2.773, 7.508, 5.996], [5.548, 6.995, 6.8], [3.584, 1.217, 7.741], [2.891, 4.82, 12.388], [3.217, 6.475, 8.506], [0.16, 4.949, 10.415], [6.436, 9.339, 16.379], [4.964, 10.001, 9.509], [2.559, 10.024, 11.587], [8.431, 2.514, 8.987], [2.497, 7.604, 7.595], [7.727, -0.216, 16.68], [8.548, 8.969, 5.838], [0.393, 4.509, 6.574], [8.609, 1.861, 11.422], [6.854, 7.806, 7.312], [10.115, 5.268, 8.938], [3.971, 0.77, 9.244], [9.395, 7.78, 11.34], [9.142, 8.653, 8.408], [6.147, 5.694, 6.038], [2.276, 0.732, 5.608], [8.913, 0.657, 7.375], [1.54, 4.091, 10.347], [10.33, 0.14, 5.231], [0.129, 1.492, 14.261], [8.212, 4.478, 7.282], [8.766, 0.344, 10.828], [4.796, 1.503, 5.458], [9.352, 4.222, 11.036], [2.027, 4.667, 6.528], [2.944, 6.453, 10.104], [6.32, 8.382, 11.251], [4.871, 2.034, 9.755], [0.05, 9.358, 8.829], [5.405, 3.54, 9.496], [2.823, 0.668, 12.69], [3.779, 8.955, 11.553], [1.241, 9.045, 11.93], [6.69, 4.342, 6.739], [7.545, 0.778, 5.115], [4.416, 7.71, 5.844], [2.776, 3.269, 6.118], [5.226, 9.539, 11.076], [5.593, 3.934, 7.881], [2.401, 5.958, 5.56], [9.656, 5.201, 7.39], [9.346, 6.672, 6.779], [1.858, 7.126, 15.98], [8.824, 0.057, 5.843], [2.877, 4.947, 10.784], [0.485, 7.821, 11.108], [0.874, 8.208, 9.586], [1.202, 10.078, 5.936], [2.55, 5.073, 8.016], [4.798, 6.534, 8.16], [0.705, 6.21, 11.319], [4.27, 4.4, 10.208], [6.364, 1.635, 5.872], [6.774, 3.768, 10.379], [6.475, 1.238, 7.454], [8.272, 3.15, 10.482], [3.366, 1.736, 6.225], [7.773, 1.135, 8.437], [0.888, 9.844, 7.526], [2.772, 4.417, 13.938], [8.456, 7.984, 7.104], [6.737, 3.186, 5.627], [4.828, 6.856, 18.094], [7.568, 0.181, 9.723], [1.851, 8.677, 5.342], [4.112, 8.404, 19.216], [4.249, 1.801, 23.02], [8.614, 10.003, 12.193], [7.964, 2.144, 19.476], [0.746, 7.119, 19.536], [2.498, 0.653, 23.444], [0.581, 5.489, 18.432], [0.814, 8.589, 18.237], [2.496, 9.719, 21.916], [6.001, 9.717, 21.914], [9.338, 4.118, 19.833], [4.248, 3.054, 21.438], [3.447, 8.836, 17.342], [6.0, 8.344, 23.384], [9.499, 8.344, 23.396], [7.759, 8.306, 21.433], [5.543, 0.308, 12.074], [2.496, 5.906, 23.445], [4.654, 0.78, 17.74], [4.248, 0.33, 21.629], [9.496, 4.464, 21.92], [7.748, 5.582, 21.625], [5.999, 0.652, 23.443], [9.434, 6.153, 16.1], [7.791, 5.326, 19.146], [4.248, 7.052, 23.016], [0.746, 3.403, 19.062], [0.74, 8.306, 21.433], [7.751, 3.056, 21.436], [9.186, 6.903, 19.776], [5.975, 5.006, 19.854], [2.043, 1.769, 19.19], [0.747, 0.333, 21.627], [2.495, 4.465, 21.923], [4.247, 5.579, 21.63], [4.016, 6.842, 16.129], [6.098, 1.587, 19.95], [6.0, 3.094, 23.391], [6.064, 6.493, 15.591], [7.75, 0.333, 21.624], [8.172, 8.465, 14.296], [6.037, 9.11, 19.702], [0.747, 3.055, 21.44], [2.494, 8.345, 23.384], [5.998, 5.904, 23.443], [7.75, 1.8, 23.018], [5.998, 4.466, 21.92], [1.52, 9.13, 16.285], [4.249, 8.304, 21.433], [7.438, 3.537, 18.163], [2.775, 6.908, 19.656], [7.971, 8.479, 19.245], [2.635, 0.365, 10.131], [2.664, 9.837, 19.818], [9.935, 1.71, 19.234], [7.75, 7.052, 23.016], [0.83, 3.328, 17.012], [9.494, 3.092, 23.394], [0.81, 5.46, 16.364], [5.979, 2.432, 16.936], [0.745, 7.053, 23.017], [4.109, 8.445, 14.92], [9.495, 5.9, 23.445], [9.498, 9.714, 21.918], [9.498, 0.649, 23.445], [0.746, 5.58, 21.629], [3.969, 5.169, 18.858], [2.63, 0.256, 15.519], [1.32, 4.626, 14.607], [0.754, 0.136, 19.025], [2.498, 3.095, 23.396], [0.747, 1.799, 23.022], [7.78, 7.796, 12.418], [3.022, 2.84, 14.341], [5.315, 1.29, 15.175], [5.349, 3.372, 12.953], [3.96, 5.364, 14.584], [4.528, 10.045, 15.967], [7.294, 5.993, 13.109], [7.406, 6.906, 18.03], [4.574, 1.605, 13.262], [7.424, 1.006, 17.721], [6.476, 3.729, 15.607], [7.84, 7.343, 15.972], [3.048, 5.226, 17.132], [5.985, 4.88, 14.097], [0.74, 0.439, 17.091], [8.649, 9.105, 17.334], [4.618, 3.272, 18.214], [8.272, 0.528, 15.385], [9.503, -0.164, 14.021], [1.446, 1.945, 15.536], [9.47, 9.722, 19.848], [0.234, 9.107, 14.841], [4.168, 1.646, 19.444], [2.456, 4.264, 19.86]]}, "run_times": ["melt and quench of 2 cells with the learned potential PET-MAD, 64 runs (168 atoms): 2,068 to 5,684 s each on 4 vCPUs (AMD EPYC, Intel Xeon).", "r²SCAN relaxation, 127 runs (168 atoms): 86 to 1,013 s each on 16 vCPUs (AMD EPYC, Intel Xeon).", "HSE06 single point, 4 runs (168 atoms): 453 to 601 s each on 16 vCPUs (AMD EPYC)."]}